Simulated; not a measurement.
{"reaction": "InMe(OH)2 → In(OH)2 + Me", "what": "Loss of Me from dihydroxo(methyl)indium as a radical, in the gas", "ligands": {"Me": "methyl", "OH": "hydroxo"}, "about": "Each species is calculated as one uncharged molecule in vacuum, in its lowest form found, whatever its form in a real solid, liquid or vapour. Molecules are chosen to fill series, and some have never been made.", "series": ["Loss of Me from MMe(OH)2 as a radical, in the gas", "Loss of X from In(OH)2X as a radical, in the gas", "Loss of Me from InMeZ2 as a radical, in the gas", "Loss of Me from InMeₙ(OH)₃₋ₙ as a radical, in the gas"], "method": {"program": "The DFT code, in Gaussian basis sets, with all electrons and scalar relativity (X2C).", "structures": "Shapes, conformers and spins were searched with the learned potential OrbMol-v2. The lowest few of each spin were then relaxed in PBE0-D3(BJ), which also gave the harmonic vibrations. That used x2c-TZVPPall on C and H, and the energies' basis on other atoms.", "energies": "Single points on those structures, each with a search for lower electronic states, in x2c-TZVPPall (quadruple zeta from K on) with added diffuse functions, and with no counterpoise correction. Open shells are unrestricted, and so is a singlet where that lowers it. Each species has the spin that is lowest in ωB97M-V, which is the main method. ωB97M(2) is a double hybrid.", "CCSD(T)": "On restricted Hartree–Fock orbitals, in x2c-TZVPPall, plus MP2's change on going to x2c-QZVPPall with added diffuse functions. Hf to Hg instead have cc-pwCVTZ-PP and cc-pwCVQZ-PP, with core potentials. The valence is correlated, with any shells just under it, and the rest is frozen. It isn't extrapolated to a complete basis.", "thermal_terms": "An ideal gas at 1 bar, of rigid rotors with PBE0-D3(BJ)'s unscaled harmonic vibrations. The entropy of modes under about 100 cm⁻¹ is damped by Grimme's formula. Only one conformer counts, so entropies and free energies of floppy molecules are rough. All the methods share these terms, and the spin–orbit shift.", "charges_and_bond_orders": "Intrinsic charges and spin populations come from the DFT code's own form of intrinsic atomic orbitals, and bond orders are Wiberg–Mayer indices in similar orbitals.", "spin_orbit_coupling": "Its shift is that of self-consistent two-component PBE0, in a triple-zeta basis with spin–orbit core potentials on heavy atoms. A light degenerate radical has its first-order lowering instead, and a free F, Cl or Br atom has its hydride's shift plus that lowering (an atom's from the DFT code's built-in PBE atom)."}, "check_against_measurements": "This reaction counts as unchecked, as the check had too few cases like it. On 36 measured main-group bond enthalpies (nearly all to H, halogens or alkyls, and none of them to Ga or In), ωB97M-V is off by a mean of 10 kJ/mol (3.1%), and passes the marks that were set beforehand.", "check_of_the_search": "Of 139 random reactions that were searched again, with 2.5 times the effort and other random starts, 0 of 263 species and 2 of 32 saddles came out over 4 kJ/mol lower. The largest fall in a barrier was 41 kJ/mol (13%). The reaction enthalpies moved by a mean of 0.1 kJ/mol (0.04%). That leaves out 1 whose repeat hadn't ended.", "products_less_reactants": {"enthalpy_at_298_K_kJ_per_mol": {"ωB97M-V": 264.7, "PBE0-D3(BJ)": 250.4, "r²SCAN-D4": 230.7, "ωB97M(2)": 265.2, "CCSD(T)": 262.7}, "agreement": "The 5 values agree on its sign. They span 35 kJ/mol, or 13% of ωB97M-V's.", "its_parts_kJ_per_mol": {"ωB97M-V electronic energy": 278.3, "spin–orbit shift": 0.2, "PBE0-D3(BJ) zero-point energy": -17.4, "heating to 298 K": 3.6}, "PBE0-D3(BJ)_entropy_at_298_K_J_per_mol_K": 142, "ωB97M-V_Gibbs_energy_at_1_bar_kJ_per_mol": {"298 K": 222, "500 K": 192, "700 K": 162}, "D3(BJ)_dispersion's_part_of_PBE0's_value_kJ_per_mol": 4.5}, "the_broken_bond_in_PBE0-D3(BJ)": {"ligand": "Me", "distances_Å": {"In–C": 2.122}, "bond_order": 0.9, "relaxed_force_constant_N_per_m": 210, "ligand's_intrinsic_charge_e": -0.26, "ligand's_Bader_charge_e": -0.29, "electronic_energy_to_part_the_unrelaxed_fragments_kJ_per_mol": 311, "their_relaxation_afterwards_kJ_per_mol": {"the rest": -18, "the ligand": -29}}, "ceilings_on_the_rate": {"method": "A rough ceiling, as no path was searched: the equilibrium constant, times the rate at which the two products would rejoin if every collision of hard spheres 5 Å across did so, and at most kT/h. A barrier to rejoining, a change of spin or the need to line up makes the real rate lower, perhaps by powers of ten. It's the forward rate alone, in the high-pressure limit, so a small molecule at a reactor's pressure can be far slower, and a surface far faster. The rates aren't checked against measurements, and an error of 10 kJ/mol changes one 8-fold at 300 °C. The methods share their entropies, whose error can be tenfold too, and isn't in the spread.", "200 °C": {"log10_of_the_rate_per_s": {"ωB97M-V": -11.6, "PBE0-D3(BJ)": -10.1, "r²SCAN-D4": -7.9, "ωB97M(2)": -11.7, "CCSD(T)": -11.4}, "spread_across_methods_in_powers_of_ten": 3.8, "in_ωB97M-V": {"set_by": "the products' parting", "ΔH_kJ_per_mol": 265, "log10_of_the_prefactor_of_exp(−ΔH/RT)_per_s": 17.6}}, "300 °C": {"log10_of_the_rate_per_s": {"ωB97M-V": -6.5, "PBE0-D3(BJ)": -5.2, "r²SCAN-D4": -3.4, "ωB97M(2)": -6.6, "CCSD(T)": -6.3}, "spread_across_methods_in_powers_of_ten": 3.1, "in_ωB97M-V": {"set_by": "the products' parting", "ΔH_kJ_per_mol": 264, "log10_of_the_prefactor_of_exp(−ΔH/RT)_per_s": 17.5}}, "400 °C": {"log10_of_the_rate_per_s": {"ωB97M-V": -2.9, "PBE0-D3(BJ)": -1.8, "r²SCAN-D4": -0.3, "ωB97M(2)": -3.0, "CCSD(T)": -2.8}, "spread_across_methods_in_powers_of_ten": 2.7, "in_ωB97M-V": {"set_by": "the products' parting", "ΔH_kJ_per_mol": 263, "log10_of_the_prefactor_of_exp(−ΔH/RT)_per_s": 17.5}}}, "species": [{"species": "InMe(OH)2", "name": "dihydroxo(methyl)indium", "formula": "CH5InO2", "spin": "singlet", "starts_relaxed": {"by the learned potential": 32, "by DFT, until clearly higher": 2}, "in_PBE0-D3(BJ)": {"bonds_to_the_centre": [{"ligand": "Me", "count": 1, "distances_Å": {"In–C": 2.122}, "bond_order": 0.9, "relaxed_force_constant_N_per_m": 210, "ligand's_intrinsic_charge_e": -0.26}, {"ligand": "OH", "count": 2, "distances_Å": {"In–O": 1.993}, "bond_order": 0.78, "relaxed_force_constant_N_per_m": 283, "ligand's_intrinsic_charge_e": -0.5}], "angles_degrees": {"C–In–O": [124], "O–In–O": [113]}, "centre's_charge_e": {"intrinsic": 1.26, "Bader": 1.6}, "dipole_moment_D": 0.69, "highest_filled_level_eV": -8.18, "orbital_gap_eV": 6.93, "zero_point_energy_kJ_per_mol": 161.8, "entropy_at_298_K_J_per_mol_K": 359, "strongest_harmonic_infrared_bands_[cm⁻¹,km/mol]": [[322, 178], [582, 120], [596, 73], [774, 140], [3914, 76]], "atoms_Å": "In 0.000 0.000 0.000; C 0.690 -1.366 1.470; H 0.109 -2.285 1.409; H 1.742 -1.584 1.304; H 0.555 -0.931 2.459; O 1.143 0.706 -1.472; H 0.693 1.315 -2.059; O -1.858 0.717 -0.061; H -2.021 1.325 -0.783"}}, {"species": "In(OH)2", "name": "dihydroxoindium", "formula": "H2InO2", "spin": "doublet", "⟨S²⟩_in_ωB97M-V": 0.758, "starts_relaxed": {"by the learned potential": 32, "by DFT, until clearly higher": 4}, "in_PBE0-D3(BJ)": {"bonds_to_the_centre": [{"ligand": "OH", "count": 2, "distances_Å": {"In–O": 2.004}, "bond_order": 0.86, "relaxed_force_constant_N_per_m": 255, "ligand's_intrinsic_charge_e": -0.45}], "angles_degrees": {"O–In–O": [113]}, "centre's_charge_e": {"intrinsic": 0.91, "Bader": 1.19}, "centre's_intrinsic_spin_population": 0.64, "dipole_moment_D": 3.53, "highest_filled_level_eV": -6.45, "orbital_gap_eV": 2.84, "zero_point_energy_kJ_per_mol": 66.2, "entropy_at_298_K_J_per_mol_K": 306, "strongest_harmonic_infrared_bands_[cm⁻¹,km/mol]": [[272, 139], [561, 120], [740, 50], [788, 105], [3899, 136]], "atoms_Å": "In 0.000 0.000 0.000; O 0.098 1.454 -1.375; H 0.988 1.623 -1.691; O -1.864 -0.322 0.661; H -1.927 -1.029 1.306"}}, {"species": "Me", "name": "methyl radical", "formula": "CH3", "smiles": "[CH3]", "spin": "doublet", "⟨S²⟩_in_ωB97M-V": 0.753}], "run_times": ["search over shapes, conformers and spins, with the learned potential OrbMol-v2, 3 runs (4 to 9 atoms): 14 to 46 s each on 4 vCPUs (AMD EPYC).", "PBE0-D3(BJ) relaxations and vibrations, in the DFT code, 3 runs (4 to 9 atoms): 14 to 180 s each on 4 vCPUs (AMD EPYC, Intel Xeon).", "single points in four functionals, with PBE0's charges and bond orders, in the DFT code, 3 runs (4 to 9 atoms): 15 to 106 s each on 4 vCPUs (AMD EPYC).", "PBE0 single points without and with spin–orbit coupling, in the DFT code, 3 runs (4 to 9 atoms): 3 to 19 s each on 4 vCPUs (AMD EPYC).", "CCSD(T) in a triple-zeta basis, and MP2 in a quadruple-zeta one, in the DFT code, 2 runs (5 to 9 atoms): 29 to 35 s each on 8 vCPUs (AMD EPYC).", "CCSD(T) in a triple-zeta basis, and MP2 in a quadruple-zeta one, in the DFT code (4 atoms): 4 s on 4 vCPUs (AMD EPYC).", "PBE0-D3(BJ) single points of the two unrelaxed fragments, in the DFT code (5 atoms): 6 s on 4 vCPUs (AMD EPYC)."]}